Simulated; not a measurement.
{"formula": "La2FeGaO6", "space_group": "P2_1/c", "property": "effective masses", "method": {"name": "r²SCAN+U without spin–orbit coupling or phonons, as the bare bands' conductivity masses, averaged over each edge's carriers at 300 K", "program": "The DFT code and BoltzTraP2 26.3.1"}, "notes": ["A carrier's mass is the harmonic mean over directions.", "The distance to the next band is the least at one k-point, among the states within 0.1 eV of the edge.", "The masses are averaged over magnetic domains.", "The moments are held in their order, which a real crystal may have lost at 300 K. Another order, even of nearly the same energy, can halve or double a heavy mass.", "These masses can depend strongly on the U, and with the same U two codes differed by a quarter in one of our tests. Real carriers in such a crystal may hop as small polarons, which are left out.", "The remaining notes are on the crystal's structure and ground state.", "In our tests on oxides, the gap in r²SCAN with a U missed measured ones by 0.5 eV on average, and was about as often too wide as too narrow.", "r²SCAN+U can choose the wrong magnetic order, or give one to a crystal that really has none."], "caution": "Some of these results are doubtful; see the notes after them.", "structure": {"cell": {"a": 5.545, "b": 5.55, "c": 9.595, "beta": 125.24}, "sites": [["La", "4e", 0.2567, 0.0281, 0.7502], ["Fe", "2a", 0, 0, 0], ["Ga", "2d", 0.5, 0, 0.5], ["O", "4e", 0.178, 0.0131, 0.2522], ["O", "4e", 0.262, 0.7172, 0.0397], ["O", "4e", 0.3224, 0.2211, 0.0398]], "relaxed_in": "r²SCAN+U (U = 2.5 eV on Fe)", "starting_structure": "a calculated one from the Materials Project"}, "values": {"electron_mass_mₑ": 11, "electron_masses_by_direction_mₑ": {"at 3° from the normal to the ab plane": 7.5, "along b": 14, "at 3° from a": 14}, "electron_density_of_states_mass_mₑ": 8.8, "effective_density_of_conduction_states_at_300_K_per_cm3": 6.5e+20, "distance_to_the_next_conduction_band_of_its_spin_eV": 0.0, "hole_mass_mₑ": 1.2, "hole_masses_by_direction_mₑ": {"normal to the ab plane": 0.81, "along b": 1.6, "along a": 1.6}, "hole_density_of_states_mass_mₑ": 2.4, "effective_density_of_valence_states_at_300_K_per_cm3": 9.1e+19, "distance_to_the_next_valence_band_of_its_spin_eV": 0.23}, "ground_state": {"method": "r²SCAN+U", "program": "dft", "energy_above_hull_meV_per_atom": 11, "magnetic_order": "antiferromagnetic"}, "notes_on_the_results": {"notes": ["The magnetic cell is twice as large as the crystal's primitive cell. That folds the bands, so the next band can be the same one, brought from another wavevector."], "on_the_method": {"known_error": "We have no test on magnets or on bands as narrow as its electrons', whose masses depend strongly on the functional and the U, and whose real carriers often hop as small polarons."}}, "run_times": {"this_property": ["r²SCAN+U single point with band energies, 7 runs (40 atoms, 96 k-points, spin-polarised): from 2.1 min (bands at 56 k-points) to 5.5 min (bands at 287 k-points) on 16 vCPUs (AMD EPYC), summing to 24 min.", "BoltzTraP2, band interpolation and Boltzmann transport (40 atoms, 18 bands, 584 irreducible k-points): 10 s on 4 vCPUs (AMD EPYC).", "Together these used 6.4 vCPU-hours."]}}